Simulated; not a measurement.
{"formula": "WFeGe", "space_group": "F-43m", "property": "Mössbauer parameters", "of": {"nucleus": "57Fe"}, "method": {"name": "r²SCAN", "program": "dft", "known_error": "In our tests its isomer shifts missed 37 measured ones by 0.07 mm/s on average, and its splittings were typically a quarter off, but far more in FeSi, FeP and FeSe and where d orbitals are nearly degenerate."}, "notes": ["The parameters are for atoms at rest. Velocities are for the γ ray of 14.41 keV.", "The isomer shift is against α-iron, at room temperature, from the density at the nucleus by a straight line that is fitted to the measured shifts of 37 sites.", "The values leave out spin–orbit coupling.", "The remaining notes are on the crystal's structure and ground state.", "r²SCAN puts the magnetic metals Cr, Fe and Co too low in energy beside many of their compounds, so one that has been made can seem unstable, most of all where that element is among its competing phases.", "In an intermetallic compound, boride, carbide or silicide of a transition metal, the gap in r²SCAN can be too wide as well as too narrow."], "values": {"sites": {"Fe": {"isomer_shift_mm_per_s": -0.26, "quadrupole_splitting_mm_per_s": 0}}}, "structure": {"cell": {"a": 5.589}, "sites": [["W", "4a", 0, 0, 0], ["Fe", "4c", 0.25, 0.25, 0.25], ["Ge", "4b", 0.5, 0.5, 0.5]], "relaxed_in": "r²SCAN", "starting_structure": "a calculated one from the Open Quantum Materials Database"}, "ground_state": {"method": "r²SCAN", "program": "dft", "energy_above_hull_meV_per_atom": 75, "magnetic_order": "none"}, "notes_on_the_results": {"notes": ["By Löwdin's projections, Fe's d orbitals hold 7.04 electrons. These counts move charge from anions to cations, so they compare only between sites with like neighbours, and to about 0.03 electron."]}, "run_times": {"this_property": ["r²SCAN single point with electric field gradients (3 atoms, 1,024 k-points): 5 s on 4 vCPUs (AMD EPYC).", "r²SCAN single point (3 atoms, 1,024 k-points): 4 s on 4 vCPUs (AMD EPYC).", "Together these used 36 vCPU-seconds."]}}